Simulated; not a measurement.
{"formula": "Fe3Al2Si3", "space_group": "P-1", "property": "point defect", "of": {"defect": "interstitial H"}, "method": {"name": "DD-RSH-CAM supercell at one k-point, with the atoms held where r²SCAN left them after a search in PBEsol, and corrected for its size", "program": "VASP 6.6.1, with our DFT code for the band gap and the permittivities, and pydefect 0.10.1 for the correction", "known_error": "Hydrogen's levels were 0.13 eV from measured ones on average in eight semiconductors."}, "notes": ["Those differ slightly, which adds to the error of any difference between the runs, and can by itself fail a check.", "Charges from +3 to −1 were calculated, in a supercell of 80 atoms whose images lie 9.9 Å apart. There, at one mean-value k-point, away from Γ, VASP relaxed 20 defect structures with PBEsol, and then, with r²SCAN, the best at each charge that the defect held. A relaxation stops, often at its first step in the second functional, once it is predicted to gain under 4 meV more in the first or 8 meV in the second, and that gain is counted. One that runs out of steps may have up to 50 meV left. The size correction (after Kumagai and Oba) uses a static permittivity of 37 to 49 by axis, from our DFT code's perturbation theory with r²SCAN. That functional gives this crystal a direct gap of only 0.43 eV, so the permittivity is a rough one, from a coarse k-mesh that avoids the points of high symmetry.", "This method can miss carriers that trap themselves on low-spin Co in its oxides, so it may miss one on Fe here, and a shallow level may in truth be deep.", "Only its likeliest places were calculated, so a lower one may have been missed. Only the nearest neighbours are listed, so longer bonds may be left out.", "The remaining notes are on the crystal's structure and ground state.", "In an intermetallic compound, boride, carbide or silicide of a transition metal, the gap in r²SCAN can be too wide as well as too narrow."], "caution": "Some of these results are doubtful; see the notes after them.", "structure": {"cell": {"a": 4.561, "b": 6.27, "c": 7.392, "alpha": 101.84, "beta": 106.79, "gamma": 100.59}, "sites": [["Fe", "2i", 0.0392, 0.2913, 0.4143], ["Fe", "2i", 0.1345, 0.3181, 0.0569], ["Fe", "2i", 0.3645, 0.028, 0.2328], ["Al", "2i", 0.0505, 0.6443, 0.272], ["Al", "2i", 0.4135, 0.6749, 0.0511], ["Si", "2i", 0.1802, 0.9771, 0.8876], ["Si", "2i", 0.2752, 0.0411, 0.5322], ["Si", "2i", 0.4582, 0.587, 0.6521]], "relaxed_in": "r²SCAN", "starting_structure": "a measured one from the Crystallography Open Database"}, "values": {"host_band_gap_eV": 0.97, "stable_charges": null, "transition_levels": [{"charges": "+1/0", "above_valence_band_eV": null, "below_conduction_band_eV": null}]}, "ground_state": {"method": "r²SCAN", "program": "our DFT code", "energy_above_hull_meV_per_atom": 0, "magnetic_order": "none"}, "notes_on_the_results": {"notes": ["VASP then ran DD-RSH-CAM on two of the defect's structures and on the perfect cell, with the atoms held. Those are the states that were stable in r²SCAN or might become so, and the hybrid hasn't tested any other charge. The valence-band top is the perfect cell's highest level, moved by r²SCAN's step from its k-point to the true top, and the gap of 1.0 eV is DD-RSH-CAM's by our DFT code. DD-RSH-CAM's share of exact exchange falls from 100% at short range to 4% at long range, which is the inverse of the crystal's electronic permittivity, and is half way between at 0.3 Å. Where a band edge is made of d levels whose shell isn't full, DD-RSH-CAM's gap can be far too wide: by 1 to 3 eV in the monoxides from MnO to NiO (Liu et al., 2020, J. Phys.: Condens. Matter 32, 015502). In our tests it is 0.7 eV too wide in TiO₂, whose shell is empty, and in LiCoO₂, whose cobalt has no moment, it is 6.5 eV where HSE06 gives 4.2.", "In a hybrid, at least one of this crystal's defects came out stable throughout the gap with its spin spread over many atoms. So the host's own atoms probably take moments in any cell that has spin, which then lies far too low beside those that were run without it. No charge or level here is settled.", "As the Fermi level rises through the gap, the defect's charge seems to go from +1 to 0. (+1/0) came out shallow: no deeper state of its electron was found, and a hydrogen-like model with a calculated band mass of 3.4 free-electron masses binds it by roughly 0.025 eV. No negative state was found to be stable in the gap.", "Counting from the valence-band top, the study from r²SCAN's energies, in HSE06's gap of 1.0 eV, has (+1/0) at 0.45 eV. That puts (+1/0) 0.55 eV below HSE06's conduction-band bottom.", "At a charge of +1, it has 2 Fe at 1.64 to 1.68 Å, 1 Al at 1.93 Å and 1 Si at 1.96 Å.", "In DD-RSH-CAM some of the charge is in a band at a charge of 0, so that state is left out.", "These further numbers aren't settled. A state at a charge of 0 isn't counted, since some of the charge is in a band. If it is counted, then by DD-RSH-CAM's own states, at +1 and 0, (+1/0) lies 32.57 eV inside the valence band, and the charge is 0 throughout the gap. A level so far inside a band says little of the defect, since one of its two states is then far from the lowest at its charge. The energy of so spread an electron depends on the cell. At its one k-point, the perfect crystal's lowest empty level lies 0.22 eV above the conduction-band bottom, and the electron gains up to 0.09 eV by exchange with itself."]}, "run_times": {"this_property": ["Our DFT code, r²SCAN DFPT permittivity and Born charges with their ground state (16 atoms, 240 k-points, 240-point k-mesh for the density and further k-points of its own for the field's response): 97 s on 16 vCPUs (AMD EPYC).", "Our DFT code, RPA@r²SCAN dielectric matrix at one q-point with its ground state (16 atoms, 4 k-points, 798 empty bands, 150 eV screening cutoff): 12 s on 16 vCPUs (AMD EPYC).", "Our DFT code, DD-RSH-CAM single point (16 atoms, 96 k-points): 6.1 min on 16 vCPUs (Intel Xeon).", "Our DFT code, DD-RSH-CAM's screened stand-in single point with band energies (16 atoms, 96 k-points, bands at 4 k-points): 6.9 min on 16 vCPUs (Intel Xeon).", "Our DFT code, r²SCAN single point (16 atoms, 60 k-points): 6 s on 4 vCPUs (AMD EPYC).", "Our DFT code, HSE06 single point with band energies (16 atoms, 96 k-points, bands at 4 k-points): 4.7 min on 16 vCPUs (Intel Xeon).", "Our DFT code, r²SCAN single point with band energies (16 atoms, 112 k-points, bands at 4 k-points): 5 s on 16 vCPUs (AMD EPYC).", "Our DFT code, r²SCAN DFPT permittivity and Born charges with their ground state (16 atoms, 45 k-points): 81 s on 16 vCPUs (AMD EPYC).", "Our DFT code, r²SCAN DFPT Γ-point phonons with their ground state (16 atoms, 45 k-points): 42 s on 16 vCPUs (Intel Xeon).", "pydefect, finite-size charge corrections, 21 runs: 2 to 3 s each on 4 vCPUs (AMD EPYC), summing to 43 s.", "Its runs, timed or not, include those on the perfect crystal, and the semilocal search for the defect's structures."]}}